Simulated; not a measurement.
{"formula": "Ba2MgBiSb", "space_group": "Cmc2_1", "property": "point defect", "of": {"defect": "Cr on Mg's site"}, "method": {"name": "HSE06 supercell at one k-point, with the atoms held where r²SCAN+rVV10 left them after a search in PBEsol, and corrected for its size", "program": "VASP 6.6.1, with our DFT code for the band gap and the permittivities, and pydefect 0.10.1 for the correction", "known_error": "Twelve levels of V to Ni in five semiconductors, none an oxide or halide, lay 0.2 eV too near the valence band on average and up to 0.75."}, "notes": ["Charges from +4 to −2 were calculated, in a supercell of 50 atoms whose images lie 12.8 Å apart. There, at one mean-value k-point, away from Γ, VASP relaxed 40 defect structures with PBEsol, and then, with r²SCAN+rVV10, the best at each charge that the defect held. A relaxation stops, often at its first step in the second functional, once it is predicted to gain under 4 meV more in the first or 8 meV in the second, and that gain is counted. One that runs out of steps may have up to 50 meV left. The size correction (after Kumagai and Oba) uses a static permittivity of 15.3 to 15.9 by axis.", "Where Cr has a partly filled d or f shell, its levels are less sure, since its structures and spins come from semilocal functionals, and a hybrid too can misplace such a shell.", "Only the nearest neighbours are listed, so longer bonds may be left out.", "The remaining notes are on the crystal's structure and ground state.", "The ground state's two gaps alone don't show whether spin–orbit coupling has inverted the bands.", "Without spin–orbit coupling, the gap in r²SCAN+rVV10 of a compound of Pb, Bi or Po can be far wider than the real one, as it is in PbTe and Bi₂Te₃.", "With spin–orbit coupling a gap in r²SCAN+rVV10 is usually too narrow, unless the bands are inverted, so it needn't be nearer the real one than the gap without."], "caution": "Some of these results are doubtful; see the notes after them.", "values": {"host_band_gap_eV": 1.19, "stable_charges": [1, 0, -1], "transition_levels": [{"charges": "+1/0", "above_valence_band_eV": 0.01, "below_conduction_band_eV": 1.19}, {"charges": "0/-1", "above_valence_band_eV": 0.45, "below_conduction_band_eV": 0.74}]}, "structure": {"cell": {"a": 4.957, "b": 18.597, "c": 8.423}, "sites": [["Ba", "4a", 0, 0.033, 0], ["Ba", "4a", 0, 0.2022, 0.3171], ["Mg", "4a", 0, 0.4085, 0.145], ["Bi", "4a", 0, 0.1693, 0.7258], ["Sb", "4a", 0, 0.44, 0.7946]], "relaxed_in": "r²SCAN+rVV10", "starting_structure": "a calculated one from the Open Quantum Materials Database"}, "ground_state": {"method": "r²SCAN+rVV10", "program": "our DFT code", "energy_above_hull_meV_per_atom": 5, "magnetic_order": "none"}, "notes_on_the_results": {"notes": ["VASP then ran HSE06 on six of the defect's structures and on the perfect cell, with the atoms held. Those are the states that were stable in r²SCAN or might become so, with any other spin that lay lowest in PBEsol but that neither of the two could hold, and the hybrid hasn't tested any other charge. The valence-band top is the perfect cell's highest level, moved by r²SCAN's step from its k-point to the true top, and the gap of 1.2 eV is HSE06's by our DFT code. These values leave out spin–orbit coupling, which narrows the ground state's gap by 0.30 eV.", "As the Fermi level rises through the gap, the defect's charge goes from +1 to 0, then −1. (+1/0) lies 0.01 eV above the valence-band top and 1.19 eV below the conduction-band bottom. (0/−1) lies 0.45 eV above the valence-band top and 0.74 eV below the conduction-band bottom.", "Counting from the valence-band top, the study from r²SCAN+rVV10's energies, in the same gap, has (+1/0) at 0.17 eV; (0/−1) at 0.54 eV.", "At a charge of +1, with three unpaired electrons and 81% of the atoms' spin on one Cr, it has 2 Bi at 2.85 Å and 2 Sb at 2.85 to 2.90 Å, where Mg had 2 Bi at 2.95 Å and 2 Sb at 3.01 to 3.09 Å. At a charge of 0, with four unpaired electrons and 90% of the atoms' spin on one Cr, it has 2 Sb at 2.89 to 3.00 Å, 2 Bi at 2.92 Å and 2 Ba at 3.51 Å, where Mg had 2 Bi at 2.95 Å, 2 Sb at 3.01 to 3.09 Å and 2 Ba at 3.60 Å. At a charge of −1, with five unpaired electrons and 94% of the atoms' spin on one Cr, it has 2 Bi at 2.98 Å, 2 Sb at 2.99 to 3.06 Å and 2 Ba at 3.48 Å, where Mg had 2 Bi at 2.95 Å, 2 Sb at 3.01 to 3.09 Å and 2 Ba at 3.60 Å.", "In HSE06 some of the charge is in a band at a charge of +4 and −2, so those are left out.", "The level (+1/0) lies so near the valence-band top that the charge +1 may not be stable.", "Another form of this crystal is 1 meV per atom lower, so this one may be unstable to a distortion that this supercell can't hold."]}, "run_times": {"this_property": ["Our DFT code, r²SCAN single point, 2 runs (10 atoms): 15 s (24 k-points) and 37 s (144 k-points) on 4 vCPUs (AMD EPYC).", "Our DFT code, r²SCAN single point with band energies, 2 runs (10 atoms, 24 k-points): 18 s (bands at 9 k-points) and 37 s (bands at 47 k-points) on 4 vCPUs (AMD EPYC).", "Our DFT code, HSE06 single point with band energies (10 atoms, 48 k-points, bands at 2 k-points): 1.8 min on 32 vCPUs (AMD EPYC).", "Our DFT code, r²SCAN single point with band energies (10 atoms, 48 k-points, bands at 4 k-points): 18 s on 4 vCPUs (AMD EPYC).", "Our DFT code, r²SCAN DFPT Γ-point phonons, permittivity and Born charges with their ground state (10 atoms, 60 k-points, 225-point k-mesh for the density and further k-points of its own for the field's response): 2.5 min on 16 vCPUs (AMD EPYC).", "pydefect, finite-size charge corrections, 46 runs: 1 to 4 s each on 4 vCPUs, summing to 1.8 min.", "Its runs, timed or not, include those on the perfect crystal, and the semilocal search for the defect's structures."]}}